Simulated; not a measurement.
{"formula": "AcCuIO6", "space_group": "C2", "property": "relaxed structure and formation energy", "method": {"name": "r²SCAN", "program": "our DFT code", "known_error": "On oxides and halides in our tests, it missed measured formation enthalpies by 0.07 eV per atom and volumes by 1% on average."}, "notes": ["A learned potential took the relaxation's first steps, and DFT finished it. No distortion of lower symmetry was looked for, except any that an order of spins or orbitals brings, so the crystal may be unstable against one.", "The values with spin–orbit coupling rest on a further run, with no atom moved and the spins started along c. All the others leave it out. In our tests on six compounds, our DFT code and VASP differed by 0.01 eV per atom on average in the coupling's effect on the formation energy.", "The hull is built from a list of measured and predicted phases of these elements, in the same method. Most of those were relaxed by a learned potential and then loosely by DFT, which in a few left the potential's cell as it was.", "In our tests the cohesive energies of 22 transition metals missed by 0.4 eV per atom on average, and a compound carries its elements' errors in proportion.", "A label such as O1 counts that element's sites, in the structure's order.", "The formation energy is relative to fcc Cu, fcc Ac, solid I₂ and O₂ molecules.", "Our list of phases has no other structure of this formula, so none was compared.", "Actinium has no stable isotope, so this crystal is radioactive.", "r²SCAN can choose the wrong magnetic order, or give one to a crystal that really has none."], "caution": "Some of these results are doubtful; see the notes after them.", "values": {"formation_energy_eV_per_atom": -1.468, "energy_above_hull_meV_per_atom": 0, "cohesive_energy_eV_per_atom": 4.33, "band_gap_eV": 0.93, "gap_is_direct": false, "least_direct_gap_eV": 1.04, "density_g_per_cm3": 6.67, "volume_Å3_per_atom": 14.2, "magnetic_order": "ferromagnetic", "kind_of_order_is_decided_in_this_method": false, "net_moment_μB_per_formula_unit": 1.0, "formation_energy_with_spin_orbit_eV_per_atom": -1.457, "band_gap_with_spin_orbit_eV": 0.92, "dimensions_of_bonding": 3, "is_polar": true, "nearest_neighbours_Å": {"I–O": 1.87, "Cu–O": 1.94, "Ac–O": 2.51}, "neighbours": {"Cu": "6 O (2 at 1.94, 2 at 2.13 and 2 at 2.20 Å) [CuO₆ octahedron, uneven bonds, angles 72 to 101°]", "Ac": "6 O (2 at 2.51 and 4 at 2.54 Å) [AcO₆ octahedron, angles 84 to 102°]", "I": "6 O (2 at 1.87, 2 at 1.88 and 2 at 1.91 Å) [IO₆ octahedron, angles 84 to 97°]", "O1": "1 I at 1.87 Å, 1 Cu at 2.20 Å (I–O–Cu 100°) and 1 Ac at 2.51 Å", "O2": "1 I at 1.91 Å, 1 Cu at 1.94 Å (I–O–Cu 102°) and 1 Ac at 2.54 Å", "O3": "1 I at 1.88 Å, 1 Cu at 2.13 Å (I–O–Cu 97°) and 1 Ac at 2.54 Å"}, "shortest_distances_of_other_pairs_Å": {"Cu–Ac": 3.98}, "lowest_mixture_of_other_formulas": [{"formula": "Ac(IO3)3", "space_group": "P2_1/c", "share_of_atoms": 0.481, "formation_energy_eV_per_atom": -1.081, "structure_is_by_analogy": true}, {"formula": "AcCuO3", "space_group": "Pm-3m", "share_of_atoms": 0.37, "formation_energy_eV_per_atom": -2.277, "structure_is_from": "the Materials Project"}, {"formula": "Cu3O4", "space_group": "P2_1/c", "share_of_atoms": 0.086, "formation_energy_eV_per_atom": -0.668, "structure_is_by_analogy": true}, {"formula": "O2", "space_group": "C2/m", "share_of_atoms": 0.062, "formation_energy_eV_per_atom": -0.028, "structure_is_from": "the Materials Project"}], "energy_above_that_mixture_meV_per_atom": -45}, "structure": {"cell": {"a": 5.191, "b": 9.274, "c": 5.312, "beta": 91.21}, "sites": [["Cu", "2a", 0, 0, 0], ["Ac", "2b", 0, 0.6649, 0.5], ["I", "2a", 0, 0.3379, 0], ["O", "4c", 0.1374, 0.1924, 0.8006], ["O", "4c", 0.1788, 0.4808, 0.8109], ["O", "4c", 0.2163, 0.8546, 0.7771]], "relaxed_in": "r²SCAN", "before_relaxation": {"source": "a calculated one from the Alexandria database", "space_group": "P312", "cell": {"a": 5.329, "c": 5.324}, "sites": [["Cu", "1a", 0, 0, 0], ["Ac", "1d", "1/3", "2/3", 0.5], ["I", "1e", "2/3", "1/3", 0], ["O", "6l", 0.3611, 0.0541, 0.7937]]}}, "notes_on_the_results": {"notes": ["Another state ties with parallel spins, which are shown by convention.", "The crystal's relaxation began in space group P312 with 9 atoms in the primitive cell, and didn't keep that symmetry.", "Through its 6 O, Cu shares edges with 3 I, and corners with 6 Ac. Through its 6 O, Ac shares corners with 6 Cu and 6 I. Through its 6 O, I shares edges with 3 Cu, and corners with 6 Ac.", "The magnetic order is undecided, since the lowest states are too close to rank with confidence.", "The starting structure's symmetry leaves electrons in a partly filled degenerate level, so strains that split it were tried too, and led to this state.", "The band gap is indirect, from the zone-boundary point k = (0, 0, 0.5) to the zone-boundary point k = (0.5, 0.5, −0.5). Both edges of the gap belong to the minority spin. The least direct gap within one spin lies at a point near k = (0.35, 0, −0.45). Here k is in the reciprocal axes of the conventional cell.", "Without a U, the gap in r²SCAN of a compound with moments on an open d shell can be several times too narrow."]}, "run_times": {"relaxation_and_ground_state": ["The learned potential PET-MAD, first guess at the structure, which DFT may not use (9 atoms): 10 s on 4 vCPUs (AMD EPYC).", "Our DFT code, r²SCAN single point, 14 runs (9 atoms): from 39 s (160 k-points, spin-polarised, light settings) to 2.0 min (384 k-points, spin-polarised, light settings) on 4 vCPUs, summing to 18 min.", "Our DFT code, r²SCAN single point, 12 runs (spin-polarised): from 10 s (18 atoms, 196 k-points, light settings) to 2.2 min (36 atoms, 84 k-points, light settings) on 16 vCPUs, summing to 9.3 min.", "Our DFT code, r²SCAN relaxation, 2 runs (9 atoms, spin-polarised): 91 s (7×7×7 k-mesh, 6 steps) and 1.9 min (144 k-points, 13 steps) on 16 vCPUs.", "Our DFT code, r²SCAN single point with band energies, 3 runs (9 atoms, 300 k-points, spin-polarised): from 38 s (bands at 15 k-points) to 60 s (bands at 73 k-points) on 16 vCPUs, summing to 2.3 min.", "Our DFT code, r²SCAN single point with band energies (9 atoms, 90 k-points, bands at 20 k-points, spin-polarised): 42 s on 4 vCPUs (AMD EPYC).", "Our DFT code, r²SCAN+SOC single point with band energies (9 atoms, 90 k-points, bands at 20 k-points): 73 s on 16 vCPUs (Intel Xeon).", "Together these used 5.6 vCPU-hours."]}}